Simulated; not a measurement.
{"formula": "SrCO3", "space_group": "P2_1/m", "property": "Bader charges", "method": {"name": "r²SCAN, with Bader's analysis of the density", "program": "our DFT code", "known_error": "In our tests on over 100 crystals, our DFT code's and VASP's mean charges of an element differed by 0.01 e in the median, and by about 0.3 e at most, in perchlorates, where our DFT code's match a calculation with all the electrons."}, "notes": ["A Bader charge is not an oxidation state: in a salt it's usually smaller, and in an alloy it also counts how the atoms share the space.", "Our own script averages the atoms' charges, and gives any maximum of the density on a bond between two like atoms of a non-metal or metalloid to those atoms.", "The remaining notes are on the crystal's structure and ground state.", "The gap in r²SCAN is typically 20 to 30% too narrow, by our tests."], "structure": {"cell": {"a": 4.298, "b": 5.081, "c": 6.419, "beta": 108.22}, "sites": [["Sr", "2e", 0.1082, 0.25, 0.2723], ["C", "2e", 0.5013, 0.25, 0.746], ["O", "2e", 0.8029, 0.25, 0.8683], ["O", "4f", 0.3554, 0.0307, 0.6785]], "relaxed_in": "r²SCAN", "starting_structure": "a guess, made by putting other elements into another crystal's structure, and relaxing or resizing it with learned potentials"}, "values": {"mean_charges_e": {"Sr": 1.7, "C": 2.34, "O": -1.35}, "mean_basin_volumes_Å3": {"Sr": 16.7, "C": 3.4, "O": 15.5}}, "ground_state": {"method": "r²SCAN", "program": "our DFT code", "energy_above_hull_meV_per_atom": 18, "magnetic_order": "none"}, "notes_on_the_results": {"notes": ["The remaining notes are on the crystal's structure and ground state.", "The crystal's relaxation began in space group P-1 with 10 atoms in the primitive cell, and ended within 0.03 Å of the higher symmetry of space group P2_1/m.", "The crystal lies 18 meV per atom above another structure of this formula, a measured one (COD 9008198) in space group Pnma."]}, "run_times": {"this_property": ["Our DFT code, r²SCAN single point with Bader charges (10 atoms, 270 k-points): 16 s on 4 vCPUs (AMD EPYC)."]}}